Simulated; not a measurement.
{"film": "amorphous In–Ga–Zn oxide (In:Ga:Zn = 1:3:2)", "defect": "an oxygen vacancy", "method": "Plane-wave PAW DFT in VASP 6.6.1, with the potentials In_d, Ga_d_GW, Zn, O and H, at 450 eV, in a periodic amorphous cell of about 72 metal atoms, made self-consistent at the one k-point (¼, ¼, ¼). Each run begins with a rough one in PBEsol, which in a charged cell gives a BRMIX warning, as it starts from neutral atoms. Every run is a single point at a structure that r²SCAN relaxed in our DFT code, in a cell that a learned potential had quenched. A defect's structure is a minimum from a search about one site. It needn't be the lowest there, nor its charge the stable one. The cell has one defect for about 100 O, and a uniform background cancels any charge. Its O are matched to the perfect film's by the least movement, which also names any vacant site, and a distance from the defect is from the nearest of that site and its H. r²SCAN and LAK are meta-GGAs, and HSE06 is a screened hybrid. A quadrupole coupling, as NMR sees it, is C_Q = eQV_zz/h, where V_zz is the largest principal value in size of the electric field gradient at the nucleus, with the atoms at rest and no spin. η is that tensor's asymmetry, from 0 to 1, and near 1 the sign of C_Q means little. Q is 2.85783 for ²H, −25.58 for ¹⁷O, 772 for ¹¹⁵In, 107 for ⁷¹Ga and 122 for ⁶⁷Zn, in mb (Pyykkö, Mol. Phys. 116, 1328, 2018), the last good to 8%. The cores are frozen, so their polarisation is left out. The atoms described are any H, any hydroxyl's O, the nearest metal to any H on metal and, where electrons are trapped, the nearby metal or pair of metals whose spheres gain most s electrons in r²SCAN. Beside an H, those must also match the metals that hold the electrons in our DFT code. If that leaves no O or no metal, the most changed one is added, which is that within 4 Å whose 1s level the defect moves most, up or down. In, Ga and Zn count as bonded to O within 2.65, 2.35 and 2.5 Å, and to H within 2.45, 2.2 and 2.25, and H to O within 1.3.", "film's_making": "The film is modelled by 8 cubic, periodic and stoichiometric cells of 168 atoms, with no surface and no hydrogen of their own. A learned potential cooled each from a melt, at 10 K/ps from 1,900 to 700 K, at no pressure. r²SCAN relaxed the cells to zero pressure, though a cube keeps a shear stress of about 1 GPa, and aged them: it put a vacancy (neutral, and +2) or a proton at each O, or a hydride beside each metal atom, relaxed, undid that and relaxed again, and kept any form that was over 0.04 eV lower with no O–O or metal–metal bond. A wider search can still find lower ones. A sputtered or ALD film isn't made so, and its structure may differ.", "known_errors": "Against PySCF's r²SCAN with all electrons in 11 small molecules, the gradients at In, Ga and Zn were on average 10 to 12% too small with the usual potentials, and 2 to 4% with semicore ones, which free the next s and p shells. With either they were about 4% too small at O, and 3% too large at H. In four cells of amorphous InGaZnO₄, semicore potentials raised In's by 10%, Ga's by 9% and Zn's by 4%. No value here is corrected for that. In five defects' cells with the usual potentials, a cutoff of 600 eV or four k-points moved an element's in r²SCAN by under 1% on average. No larger cell was tried, and no second code has repeated a film.", "lab_check": "Against seven measured couplings of Zn, Ga and O in crystalline oxides and hydroxides, r²SCAN's median miss was 20%, which misses our bar of 15%, LAK's 20% and HSE06's 18%. r²SCAN's were 20 to 26% too small at three Ga, 43% at the one Zn, and up to 17% too large at three O. With semicore potentials, which we tried afterwards, its median miss was 18%. We found none at In or H, or in a film.", "series": "Quadrupole couplings: oxygen vacancies in amorphous In–Ga–Zn oxide (In:Ga:Zn = 1:3:2)", "cell": {"name": "cell 5, site 98", "atoms_with_no_defect": "In12 Ga36 Zn24 O96", "side_Å": 12.89, "film's_density_g/cm³": 5.48}, "charge": "0", "metals_about_the_vacant_site_in_the_perfect_film": "InGaZn2", "atoms_within_4_Å_of_the_defect_or_described_below,_by_their_numbers_in_this_cell,_xyz_in_Å": "the vacant site: 0.00 0.00 0.00; In 5: 1.16 0.11 -1.01; Zn 60: 0.30 -0.56 1.67; Ga 20: -1.11 1.66 -0.09; O 114: -2.23 0.22 0.44; Zn 62: -1.88 -1.64 0.12; O 79: 0.39 2.38 -1.04; O 118: -0.86 -2.20 1.64; O 150: -1.18 -2.29 -1.60; O 158: 0.40 -0.03 -3.05; O 90: 1.71 1.97 1.69; O 152: 2.12 -1.02 2.11; O 98: 3.03 0.97 -0.69; O 75: -1.25 2.75 1.35; O 102: -0.25 0.51 3.42; O 83: -2.09 2.35 -1.53; Ga 47: -0.45 -1.61 -3.20; O 146: 2.66 -1.36 -2.14; In 10: 0.16 2.61 2.88; Ga 13: -3.45 0.24 1.83; Ga 24: 3.17 2.23 0.58; Zn 63: 2.77 0.66 2.80", "nuclei": [{"nucleus": "¹⁷O of atom 114", "is": "the most changed O within 4 Å", "neighbours_(and_how_many_O_each_metal_has)": "Ga at 1.85 Å (4 O), Ga at 1.90 Å (4 O), Zn at 1.92 Å (4 O)", "from_the_defect_Å": 2.28, "in_the_perfect_film": "Ga at 1.82 Å (4 O), Zn at 1.94 Å (5 O), Ga at 1.97 Å (5 O)", "moved_from_there_Å": 0.37, "in_the_perfect_film_in_r²SCAN": {"C_Q_MHz": 4.14, "η": 0.63}, "C_Q_MHz": {"r²SCAN": 5.18, "LAK": 4.88, "HSE06": 5.38}, "η": {"r²SCAN": 0.59, "LAK": 0.58, "HSE06": 0.59}}, {"nucleus": "¹¹⁵In of atom 5", "is": "a metal with a share of the trapped electrons", "neighbours": "O at 2.09, 2.18, 2.38 and 2.40 Å; nearest metal Zn at 2.88 Å", "from_the_defect_Å": 1.54, "in_the_perfect_film": "O at 2.02, 2.04, 2.12, 2.19 and 2.27 Å; nearest metal Ga at 3.05 Å", "moved_from_there_Å": 0.67, "s_electrons_gained_in_r²SCAN": 0.16, "in_the_perfect_film_in_r²SCAN": {"C_Q_MHz": -324, "η": 0.66}, "C_Q_MHz": {"r²SCAN": 297, "LAK": 300, "HSE06": 316}, "η": {"r²SCAN": 0.76, "LAK": 0.8, "HSE06": 0.8}}], "other_atoms_within_4_Å": {"columns": "the atom (and its neighbours), its distance from the defect in Å, C_Q in MHz in the perfect film in r²SCAN, the same here in r²SCAN, LAK and HSE06, and η here in r²SCAN", "rows": ["Zn 60 (3 O, was 4 O) 1.78 -12.8 -13.5 -13.3 -13.6 0.27", "Ga 20 (4 O, was 5 O) 2.00 9.0 17.9 17.6 18.5 0.50", "Zn 62 (4 O, was 5 O) 2.50 19.9 20.2 20.4 20.5 0.09", "O 79 (InGa2Zn) 2.63 -1.51 -2.89 -2.75 -2.85 0.25", "O 118 (GaZn2, was InGaZn2) 2.88 -2.80 2.85 2.69 -3.01 0.98", "O 150 (InGaZn2) 3.03 2.44 2.72 2.52 2.86 0.64", "O 158 (In2GaZn, was In2Ga) 3.07 4.29 2.51 2.33 2.68 0.37", "O 90 (InGaZn) 3.11 4.63 -4.27 -3.99 -4.54 0.98", "O 152 (GaZn2) 3.16 3.77 3.91 3.65 4.06 0.80", "O 98 (In2Ga) 3.26 5.38 5.03 4.59 5.29 0.55", "O 75 (InGaZn) 3.31 5.22 5.24 4.93 5.44 0.17", "O 102 (In2Zn2) 3.47 1.96 1.95 1.83 2.06 0.65", "O 83 (Ga2Zn2) 3.50 -1.63 1.77 1.74 1.78 0.60", "Ga 47 (4 O) 3.61 -17.3 -15.1 -15.1 -15.8 0.61", "O 146 (In2GaZn, was In2Ga) 3.67 4.50 3.82 3.52 4.05 0.89", "In 10 (5 O) 3.89 253 222 220 233 0.43", "Ga 13 (4 O) 3.91 11.3 8.2 8.2 8.6 0.89", "Ga 24 (4 O) 3.92 17.3 18.7 18.6 19.2 0.05", "Zn 63 (4 O) 3.99 26.3 25.8 26.2 26.5 0.46"]}, "run_times": ["r²SCAN ground state, with core levels and field gradients, in VASP, 2 runs (167 to 168 atoms): 504 to 786 s each on 16 vCPUs (AMD EPYC, Intel Xeon).", "LAK ground state, with core levels and field gradients, in VASP (167 atoms): 1,912 s on 16 vCPUs (Intel Xeon).", "HSE06 ground state, with core levels and field gradients, in VASP (167 atoms): 3,884 s on 16 vCPUs (AMD EPYC)."]}